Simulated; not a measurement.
{"material": "amorphous Ta₆₈Sr₃₂ oxide", "family": "amorphous high-κ oxides", "design": {"base": "Ta", "second": "Sr", "second_percent": 32, "third": null, "third_percent": 0, "fourth": null, "fourth_percent": 0, "nitrogen": 0}, "nominal_atomic_percent": {"O": 66.89, "Sr": 10.6, "Ta": 22.52}, "method": "One cell of this glass, which learned potentials quenched from the melt and DFT then relaxed. One cell's values scatter about the glass's. Springs kept the hot anions from pairing. So fast a quench leaves more disorder than a real glass has, and the composition may really crystallise or unmix. VASP then calculated the cells in r²SCAN+rVV10 at one k-point, without spin. A cell counts as relaxed if no force is over 0.15 eV/Å. A learned potential proposes how the ions follow a strain or a field, and directions in which it slides are pinned. That can leave one cell's modulus a fifth too high. The moduli are Voigt's averages, an upper bound. Neighbours are counted within 1.32 times the cation's usual distance to its three nearest anions, and their means are over the cations. The mean bond length averages each kind of bond's median. The formation energy is from the elements' crystals and molecules, whose runs had their own cutoff and k-meshes, with no correction. The electrons' responses are plain r²SCAN's. The spectrum is of independent electrons on a finer mesh, with the empty bands raised by HSE06's shift. Tauc's line is fitted where α is 30,000 to 200,000 per cm, and no gap is given where it ends well below the cells' lowest transitions. The index is at 633 nm, from ε∞ in a finite field, with that spectrum's dispersion.", "check_against_measurements": {"summary": "Against measurements on dense films and bulk glasses of oxides and oxynitrides, this method's mean error, and its root-mean-square error in a change, were: density 1% low and 5% (45 cases); Young's modulus 18% low and 21% (29 cases); index 1% high and 3% (34 cases); dielectric constant κ 3% low and 37% (76 cases); Tauc gap 13% low and 23% (31 cases, and 1 with no value). Over amorphous materials of all sorts, they were 1% high and 2% for 50 bond lengths, and 1% high and 13% for 53 coordination numbers. No formation energy or thermal conductivity was compared.", "properties": {"density": {"bar": "met", "least_change_taken_as_resolved": "12%"}, "Young's modulus": {"bar": "missed, with an error in a change of 21% (23% among films), against a bar of 11% and 64% for predicting no change", "least_change_taken_as_resolved": "26%"}, "refractive index": {"bar": "missed, with an error in a change of 4.1% among films, against a bar of 3.5% and 19% for predicting no change", "least_change_taken_as_resolved": "7%"}, "dielectric constant κ": {"bar": "missed, with an error in a change of 37% (45% among films), against a bar of 15% and 90% for predicting no change", "least_change_taken_as_resolved": "57%"}, "Tauc gap": {"bar": "missed, with an error in a change of 23%, against a bar of 9% and 39% for predicting no change", "least_change_taken_as_resolved": "26%"}, "mean bond length": {"bar": "missed, with an error in a change of 2.7% among films, against a bar of 2% and 22% for predicting no change", "least_change_taken_as_resolved": "4%"}, "mean coordination number": {"bar": "missed, with an error in a change of 13% (15% among films), against a bar of 10% and 69% for predicting no change", "least_change_taken_as_resolved": "17%"}}}, "atoms_in_the_cell": {"O": 65, "Sr": 10, "Ta": 22}, "density_g_per_cm3": 7.146, "youngs_modulus_gpa": 81.773, "mean_coordination": 6.375, "mean_bond_length_angstrom": 2.215, "formation_energy_ev_per_atom": -3.214, "static_dielectric_constant": 17.522, "refractive_index": 2.013, "tauc_gap_ev": 4.803, "bulk_modulus_gpa": 66.134, "shear_modulus_gpa": 31.599, "electronic_dielectric_constant": 3.907, "hse06_gap_between_levels_at_gamma_ev": 4.848, "failures": [], "structure_from_the_learned_potential": {"cubic_cell_side_angstrom": 11.18, "positions_angstrom": {"O": [[0.765, 10.356, 11.028], [2.735, 1.021, 5.069], [10.607, 8.803, 2.17], [2.291, 3.851, 9.592], [8.811, 0.977, 2.064], [6.293, 1.068, 1.076], [2.285, 3.372, 6.855], [5.793, 5.512, 4.806], [6.279, 2.555, 9.061], [1.783, 10.025, 3.015], [4.416, 7.815, 5.521], [4.555, 9.858, 8.459], [7.091, 8.746, 7.31], [0.704, 2.348, 4.372], [4.853, 2.123, 2.977], [8.597, 5.664, 3.563], [0.182, 0.91, 2.074], [7.487, 5.165, 9.66], [10.787, 2.246, 7.001], [9.54, 7.168, 0.191], [2.789, 5.652, 4.831], [9.2, 9.287, 5.077], [0.395, 11.016, 5.201], [0.498, 6.386, 3.38], [6.55, 3.067, 5.871], [6.991, 7.342, 0.798], [9.338, 10.028, 11.056], [4.677, 5.098, 2.27], [0.906, 4.314, 1.028], [4.384, 2.77, 0.502], [10.415, 4.918, 8.034], [6.406, 9.985, 10.812], [1.575, 6.243, 7.27], [6.976, 3.483, 3.13], [7.357, 9.862, 1.996], [10.738, 7.411, 6.567], [2.575, 1.254, 2.195], [7.0, 3.718, 0.472], [3.22, 0.403, 11.095], [1.311, 7.913, 0.818], [4.402, 4.759, 7.516], [0.716, 1.965, 10.534], [9.757, 3.74, 10.473], [5.016, 1.253, 7.004], [11.07, 4.823, 5.498], [3.002, 7.399, 2.849], [1.486, 9.391, 7.291], [3.385, 6.538, 9.403], [7.232, 11.117, 8.244], [8.493, 2.928, 8.039], [8.381, 1.405, 10.481], [0.148, 8.272, 9.548], [6.474, 7.701, 9.438], [6.509, 10.261, 5.141], [9.029, 3.268, 4.894], [5.641, 7.807, 2.994], [8.109, 0.879, 6.149], [4.693, 10.351, 2.086], [4.275, 8.247, 0.316], [1.856, 0.834, 7.896], [9.04, 7.174, 8.799], [8.203, 5.177, 6.39], [0.663, 5.797, 9.85], [9.862, 10.09, 7.398], [1.101, 8.269, 4.826]], "Sr": [[2.983, 6.069, 0.64], [8.475, 8.014, 3.12], [2.587, 8.989, 9.678], [3.807, 1.915, 9.146], [7.2, 1.108, 3.829], [6.232, 6.36, 7.301], [10.604, 4.034, 3.079], [10.218, 0.639, 8.961], [4.186, 3.353, 5.287], [4.034, 10.237, 6.013]], "Ta": [[4.427, 6.756, 4.074], [1.361, 0.743, 0.603], [7.568, 4.584, 4.607], [4.409, 0.903, 1.452], [7.87, 6.82, 10.354], [6.284, 9.607, 8.939], [0.455, 4.019, 10.5], [10.69, 8.682, 0.212], [10.82, 6.786, 8.394], [1.401, 1.828, 6.444], [7.978, 10.096, 6.256], [6.765, 1.808, 7.266], [2.815, 5.202, 8.307], [5.689, 8.782, 1.315], [1.299, 0.7, 3.692], [7.856, 3.181, 10.048], [1.259, 8.228, 2.773], [5.584, 3.57, 1.775], [0.023, 9.404, 6.239], [9.652, 3.831, 6.684], [1.033, 6.284, 5.258], [7.988, 0.052, 0.789]]}}, "structure_relaxed_by_dft": {"cubic_cell_side_angstrom": 11.107, "positions_angstrom": {"O": [[0.699, 10.35, 10.897], [2.72, 1.029, 5.019], [10.533, 8.778, 2.143], [2.294, 3.85, 9.533], [8.763, 0.996, 2.073], [6.251, 1.132, 1.084], [2.233, 3.354, 6.822], [5.797, 5.5, 4.814], [6.215, 2.49, 9.039], [1.772, 9.973, 2.985], [4.349, 7.737, 5.524], [4.518, 9.826, 8.413], [7.017, 8.67, 7.265], [0.667, 2.338, 4.363], [4.795, 2.118, 2.983], [8.581, 5.611, 3.555], [0.15, 0.937, 2.031], [7.271, 5.108, 9.518], [10.695, 2.155, 6.957], [9.479, 7.101, 0.21], [2.782, 5.571, 4.783], [9.16, 9.203, 5.016], [0.389, 10.951, 5.187], [0.489, 6.352, 3.331], [6.525, 3.077, 5.857], [6.944, 7.281, 0.828], [9.222, 9.951, 10.951], [4.651, 5.096, 2.32], [0.882, 4.307, 0.973], [4.335, 2.799, 0.504], [10.539, 4.758, 8.101], [6.34, 9.959, 10.772], [1.606, 6.237, 7.202], [6.933, 3.448, 3.149], [7.297, 9.828, 2.013], [10.656, 7.317, 6.496], [2.526, 1.292, 2.158], [6.968, 3.777, 0.505], [3.179, 0.418, 11.0], [1.313, 7.909, 0.764], [4.415, 4.619, 7.446], [0.641, 2.02, 10.411], [9.615, 3.852, 10.456], [4.996, 1.232, 6.925], [11.005, 4.779, 5.49], [2.988, 7.337, 2.807], [1.48, 9.295, 7.247], [3.498, 6.493, 9.269], [7.218, 11.052, 8.211], [8.443, 2.912, 8.013], [8.358, 1.417, 10.424], [0.094, 8.247, 9.441], [6.478, 7.675, 9.421], [6.453, 10.16, 5.09], [8.997, 3.211, 4.891], [5.616, 7.779, 3.008], [8.061, 0.856, 6.104], [4.641, 10.306, 2.09], [4.233, 8.203, 0.312], [1.853, 0.79, 7.854], [8.994, 6.984, 8.758], [8.225, 5.14, 6.398], [0.793, 5.875, 9.821], [9.766, 9.967, 7.354], [1.108, 8.218, 4.784]], "Sr": [[2.976, 6.004, 0.582], [8.417, 7.934, 3.065], [2.564, 8.939, 9.61], [3.777, 1.904, 9.057], [7.132, 1.068, 3.808], [6.189, 6.281, 7.324], [10.517, 3.99, 3.013], [10.156, 0.576, 8.92], [4.161, 3.295, 5.241], [3.995, 10.147, 5.966]], "Ta": [[4.4, 6.696, 4.052], [1.326, 0.803, 0.547], [7.54, 4.549, 4.62], [4.356, 0.925, 1.442], [7.804, 6.705, 10.312], [6.244, 9.561, 8.896], [0.407, 4.071, 10.36], [10.6, 8.638, 0.189], [10.799, 6.706, 8.335], [1.392, 1.781, 6.39], [7.929, 9.997, 6.205], [6.738, 1.801, 7.237], [2.839, 5.149, 8.218], [5.647, 8.741, 1.325], [1.263, 0.699, 3.64], [7.786, 3.188, 9.991], [1.247, 8.166, 2.724], [5.553, 3.567, 1.787], [0.018, 9.317, 6.186], [9.65, 3.787, 6.652], [1.039, 6.243, 5.214], [7.928, 0.087, 0.786]]}}, "run_times": ["melt and quench on the learned potential PET-MAD-S 1.6 (with VASP's single points, to correct its pressure), 4 runs (97 atoms): 5,603 to 6,103 s each on 4 vCPUs (AMD EPYC, Intel Xeon).", "r²SCAN+rVV10 relaxation in VASP, 6 runs (97 to 99 atoms): 353 to 2,079 s each on 16 vCPUs (AMD EPYC, Intel Xeon).", "r²SCAN response to a field in VASP, 4 runs (97 to 99 atoms): 1,076 to 1,367 s each on 16 vCPUs (AMD EPYC, Intel Xeon).", "r²SCAN+rVV10 force constants in VASP, 4 runs (97 to 99 atoms): 404 to 611 s each on 16 vCPUs (AMD EPYC, Intel Xeon).", "r²SCAN+rVV10 elastic constants in VASP, 6 runs (97 to 99 atoms): 719 to 1,554 s each on 16 vCPUs (AMD EPYC, Intel Xeon).", "HSE06 levels in VASP, 4 runs (97 to 99 atoms): 171 to 389 s each on 16 vCPUs (AMD EPYC, Intel Xeon).", "r²SCAN optical spectrum in VASP, 4 runs (97 to 99 atoms): 408 to 1,042 s each on 16 vCPUs (AMD EPYC, Intel Xeon).", "melt and quench on the learned potential PET-MAD-S 1.6, 2 runs (99 atoms): 3,950 to 7,600 s each on 4 vCPUs (AMD EPYC, Intel Xeon)."]}